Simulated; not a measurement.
{"molecule": "FeBr(CO)3", "what": "How bromotricarbonyliron ionises, takes up an electron and breaks into ions, in the gas", "formula": "C3BrFeO3", "ligands": {"CO": "carbonyl"}, "about": "Each species is calculated as one molecule in vacuum, in its lowest form found. Molecules are chosen to fill series, and some have never been made.", "series": ["The ions of MBr(CO)3, in the gas", "The ions of Fe(CO)3X, in the gas", "The ions of FeBrₙ(CO)3, in the gas", "The ions of FeBr(CO)ₙ, in the gas", "Ions by the loss of Br from MBr(CO)3, in the gas", "Ions by the loss of X from Fe(CO)3X, in the gas", "Ions by the loss of Br from FeBr(CO)ₙ, in the gas", "Ions by the loss of CO from MBr(CO)3, in the gas", "Ions by the loss of CO from Fe(CO)3X, in the gas", "Ions by the loss of CO from FeBrₙ(CO)3, in the gas", "Ions by the loss of CO from FeBr(CO)ₙ, in the gas"], "method": {"program": "PySCF 2.15.1, with density fitting. Our own code converges most of its orbitals, by direct minimisation, moves the atoms, and does some of its sums in a faster order.", "structures": "Relaxed in ωB97X-D3(BJ) and def2-TZVP (def2-SVP on C and H past 12 atoms), with core potentials beyond Kr, and with diffuse s and p functions for an anion. Differences of its forces gave the harmonic vibrations. Hirshfeld's charges and spins rest on spherical, spin-restricted Hartree–Fock atoms in their ground configurations, with fractional fillings.", "search": "A neutral's shapes, conformers and spins were searched with the learned potential OrbMol-v2, and then with DFT. Each ion was relaxed in its likely spins, first in def2-SVP, from the neutral's structure, from forms that the potential proposed and, with up to 8 atoms, from stretched and bent ones. It's the lowest form that any start reached, even if its bonds changed. Other isomers weren't searched for, and may lie lower.", "energies": "Differences of single points on those structures, with all electrons and scalar relativity (X2C), in x2c-TZVPPall with diffuse s, p and d functions (on H, x2c-TZVPall with a diffuse s). Each electronic state is the lowest found in ωB97X-D3(BJ), and the other methods start from it. Open shells are unrestricted, and so is a singlet where that was found to lower it. The main method is ωB97M-V, whose VV10 term is added after convergence, and B2GP-PLYP is a double hybrid. Each species has the spin that is lowest in ωB97M-V, unless all three other functionals put another lower. PBE0, and r²SCAN more so, tend to spread a hole or an extra electron too widely, which makes such ions too stable. An anion counts only if it holds its electron, in ωB97M-V and at its own structure, since the energy of one that doesn't depends on the basis.", "CCSD(T)": "On BHandHLYP's determinant of the same state, in x2c-QZVPPall with diffuse s to f functions (on H, x2c-TZVPPall with diffuse s and p). The empty orbitals are cut to the natural ones with fillings over about 10⁻⁴, and MP2 adds the rest. The valence is correlated, with the outer core of groups 1 to 12 and the filled d shell of groups 13 and 14. It isn't extrapolated to a complete basis.", "shared_terms": "Every method's value includes the same spin–orbit shift, from two-component X2C with Boettger's screening, in a split-valence basis, with 30% exact and 70% non-collinear Slater exchange, whose spin part is scaled where a transition metal's spin would otherwise change. In tests that scaling itself lowered a state by up to 0.14 eV (2% of an ionisation energy), and which states had it isn't recorded. The shift can also miss much of a degenerate level's lowering, which matters most in small radicals of heavy metals. Adiabatic values and thresholds are for 0 K, with the same unscaled zero-point energies. Vertical ones have none. An affinity is positive where the anion lies below the neutral.", "neutrals_whose_search_was_refined_in_PBE0-D3(BJ)_in_dft": ["Fe(CO)3", "CO"]}, "checks_against_measurements": ["On 24 measured vertical ionisation energies of transition metals' compounds (d⁰ and d¹⁰ halides and oxides, metallocenes and two carbonyls), ωB97M-V is off by a mean of 0.22 eV (2.3%), which passes the limit of 5% that was set beforehand, as do its trends. It had no case like this one, so this counts as unchecked.", "On 23 measured adiabatic ionisation energies of transition metals' compounds (small oxides, carbonyls, Cp compounds and three monofluorides), ωB97M-V is off by a mean of 0.22 eV (2.9%), which passes the limit of 5% that was set beforehand, as do its trends. It had no case like this one, so this counts as unchecked.", "On 36 measured adiabatic electron affinities of transition metals' compounds (mostly oxides and carbonyls, with only two halides), ωB97M-V is off by a mean of 0.20 eV (9.8%), which passes the limit of 12% that was set beforehand, as do its trends. It had no case like this one, so this counts as unchecked.", "On 14 measured vertical detachment energies (two thirds of them of metal halides' closed-shell anions), ωB97M-V is off by a mean of 0.13 eV (2.7%), but that is too few to judge. It gave no value for 1 more. Its mean signed error is -2.0%, and its largest is 0.22 eV. Its differences between related molecules are 17% off, and 5 of the 5 that are clearly not zero have the right sign. The other methods' mean errors are PBE0-D3(BJ) 11.1% on 14, r²SCAN-D4 15.0% on 14, B2GP-PLYP-D3(BJ) 5.4% on 14, CCSD(T) 1.2% on 14.", "On 16 measured thresholds of dissociative ionisation (of halomethanes, three hydrides and three carbonyls), ωB97M-V is off by a mean of 0.25 eV (2.1%), which passes the limit of 3% that was set beforehand, as do its trends. It had no case like this one, so this counts as unchecked.", "Vertical affinities and the other thresholds have no check of their own."], "check_of_the_search": "120 of these molecules, of up to 25 atoms, were drawn at random and calculated again from other starts, with twice the search. Of 63 main-group ones, 59 kept their ionisation energies and adiabatic affinity within 0.05 eV (about 0.5% of an ionisation energy), and in 1 a value changed by over 0.2 eV or only one search found the ion. Of 57 with a transition metal, 54 kept their ionisation energies and adiabatic affinity within 0.05 eV (about 0.5% of an ionisation energy), and in none a value changed by over 0.2 eV or only one search found the ion.", "check_in_a_second_code": "Psi4 1.11 repeated ωB97M-V's single points for 56 small molecules drawn at random, from its own first guess and with no search for the electronic state. Of 99 adiabatic ionisation energies and affinities, 88 agree within 0.02 eV (about 0.2% of an ionisation energy, or 1% of an affinity), and 9 differ by over 0.1 eV. In 8 of those Psi4's total energies are the higher, as they would be if it stopped in a higher state. The median difference is 0.3 meV. ", "doubts": ["Some of these results are doubtful; see the notes after them."], "ionisation": {"vertical_ionisation_energy": {"eV": {"ωB97M-V": 8.4, "PBE0-D3(BJ)": 8.45, "r²SCAN-D4": 8.7, "B2GP-PLYP-D3(BJ)": 9.07, "CCSD(T)": 8.58}, "agreement": "They agree on its sign, and span 0.67 eV (8% of ωB97M-V's).", "of_which_eV": {"spin–orbit": -0.01}}, "adiabatic_ionisation_energy": {"eV": {"ωB97M-V": 7.46, "PBE0-D3(BJ)": 7.79, "r²SCAN-D4": 8.55, "B2GP-PLYP-D3(BJ)": 8.38, "CCSD(T)": 7.85}, "agreement": "They agree on its sign, and span 1.09 eV (15% of ωB97M-V's).", "of_which_eV": {"zero-point": -0.09, "spin–orbit": 0.0}}, "the_ion's_relaxation_from_the_neutral's_structure_in_ωB97M-V_eV": -0.87, "the_orbital_that_is_emptied_in_ωB97M-V": {"percent_on": {"Fe 3d": 76, "C 2p": 8, "O 2p": 8, "Br 4p": 7}, "rms_radius_Å": 1.4, "without_that_electron_it_is_a": "triplet"}}, "attachment": {"vertical_electron_affinity": {"eV": {"ωB97M-V": 1.29, "PBE0-D3(BJ)": 1.4, "r²SCAN-D4": 1.67, "B2GP-PLYP-D3(BJ)": 0.88, "CCSD(T)": 1.53}, "agreement": "They agree on its sign, and span 0.79 eV (61% of ωB97M-V's).", "of_which_eV": {"spin–orbit": 0.0}}, "adiabatic_electron_affinity": {"eV": {"ωB97M-V": 2.53, "PBE0-D3(BJ)": 2.75, "r²SCAN-D4": 3.01, "B2GP-PLYP-D3(BJ)": 2.04, "CCSD(T)": 2.78}, "agreement": "They agree on its sign, and span 0.97 eV (38% of ωB97M-V's).", "of_which_eV": {"zero-point": 0.05, "spin–orbit": 0.0}}, "anion's_vertical_detachment_energy": {"eV": {"ωB97M-V": 3.03, "PBE0-D3(BJ)": 3.27, "r²SCAN-D4": 3.32, "B2GP-PLYP-D3(BJ)": 2.58, "CCSD(T)": 3.12}, "agreement": "They agree on its sign, and span 0.74 eV (24% of ωB97M-V's).", "of_which_eV": {"spin–orbit": -0.04}}, "the_ion's_relaxation_from_the_neutral's_structure_in_ωB97M-V_eV": -1.19, "the_extra_electron's_orbital_in_the_relaxed_anion_in_ωB97M-V": {"percent_on": {"Fe 3d": 67, "C 2s": 10, "C 2p": 8, "Br 4p": 7}, "rms_radius_Å": 1.4, "without_that_electron_it_is_a": "doublet"}}, "breaking": {"a_threshold_is": "The least energy that an electron has to bring, for two parts at rest in their lowest forms. An ion can appear later than that, since no barrier or rate of breaking is calculated, and attachment happens only at the molecule's resonances, which aren't calculated either. A negative threshold means that the step gives out energy. To break a bond into neutrals or an ion pair, an electron usually has to excite the molecule first, which can take several eV more than the energy given. Only the breaks that are listed were calculated, and another, such as one within a ligand or the loss of H2 or HX, may need less.", "breaks": [{"parts": [{"species": "Fe(CO)3", "name": "tricarbonyliron", "spins": {"Fe(CO)3": "triplet", "Fe(CO)3⁺": "quartet", "Fe(CO)3⁻": "doublet"}, "in_ωB97M-V_eV": {"adiabatic ionisation energy": 6.62, "adiabatic electron affinity": 1.36}}, {"species": "Br", "name": "bromine atom", "spins": {"Br": "doublet", "Br⁺": "triplet", "Br⁻": "singlet"}, "in_ωB97M-V_eV": {"adiabatic ionisation energy": 11.71, "adiabatic electron affinity": 3.23}}], "thresholds": [{"bond dissociation energy at 0 K": "FeBr(CO)3 → Fe(CO)3 + Br", "eV": {"ωB97M-V": 3.07, "PBE0-D3(BJ)": 3.0, "r²SCAN-D4": 2.99, "B2GP-PLYP-D3(BJ)": 3.09, "CCSD(T)": 3.11}, "agreement": "They agree on its sign, and span 0.12 eV (4% of ωB97M-V's).", "of_which_eV": {"zero-point": -0.07, "spin–orbit": -0.15}}, {"dissociative ionisation": "e⁻ + FeBr(CO)3 → Fe(CO)3⁺ + Br + 2 e⁻", "eV": {"ωB97M-V": 9.69, "PBE0-D3(BJ)": 10.05, "r²SCAN-D4": 10.83, "B2GP-PLYP-D3(BJ)": 10.4, "CCSD(T)": 10.27}, "agreement": "They agree on its sign, and span 1.14 eV (12% of ωB97M-V's).", "of_which_eV": {"zero-point": -0.1, "spin–orbit": -0.15}, "dissociation_energy_of_FeBr(CO)3⁺_into_these_in_ωB97M-V_eV": 2.23}, {"dissociative ionisation": "e⁻ + FeBr(CO)3 → Fe(CO)3 + Br⁺ + 2 e⁻", "eV": {"ωB97M-V": 14.78, "PBE0-D3(BJ)": 14.75, "r²SCAN-D4": 14.8, "B2GP-PLYP-D3(BJ)": 14.76, "CCSD(T)": 14.78}, "agreement": "They agree on its sign, and span 0.05 eV (0% of ωB97M-V's).", "of_which_eV": {"zero-point": -0.07, "spin–orbit": -0.2}, "dissociation_energy_of_FeBr(CO)3⁺_into_these_in_ωB97M-V_eV": 7.32}, {"dissociative attachment": "e⁻ + FeBr(CO)3 → Fe(CO)3⁻ + Br", "eV": {"ωB97M-V": 1.71, "PBE0-D3(BJ)": 1.42, "r²SCAN-D4": 1.08, "B2GP-PLYP-D3(BJ)": 1.61, "CCSD(T)": 1.36}, "agreement": "They agree on its sign, and span 0.63 eV (37% of ωB97M-V's).", "of_which_eV": {"zero-point": -0.07, "spin–orbit": -0.15}, "dissociation_energy_of_FeBr(CO)3⁻_into_these_in_ωB97M-V_eV": 4.24}, {"dissociative attachment": "e⁻ + FeBr(CO)3 → Fe(CO)3 + Br⁻", "eV": {"ωB97M-V": -0.16, "PBE0-D3(BJ)": -0.26, "r²SCAN-D4": -0.34, "B2GP-PLYP-D3(BJ)": -0.14, "CCSD(T)": -0.15}, "agreement": "They agree on its sign, and span 0.20 eV (125% of ωB97M-V's).", "of_which_eV": {"zero-point": -0.07, "spin–orbit": 0.01}, "dissociation_energy_of_FeBr(CO)3⁻_into_these_in_ωB97M-V_eV": 2.37}, {"ion pair": "e⁻ + FeBr(CO)3 → Fe(CO)3⁺ + Br⁻ + e⁻", "eV": {"ωB97M-V": 6.46, "PBE0-D3(BJ)": 6.79, "r²SCAN-D4": 7.5, "B2GP-PLYP-D3(BJ)": 7.17, "CCSD(T)": 7.01}, "agreement": "They agree on its sign, and span 1.04 eV (16% of ωB97M-V's).", "of_which_eV": {"zero-point": -0.1, "spin–orbit": 0.0}}]}, {"parts": [{"species": "FeBr(CO)2", "name": "bromodicarbonyliron", "spins": {"FeBr(CO)2": "quartet", "FeBr(CO)2⁺": "quintet", "FeBr(CO)2⁻": "triplet"}, "in_ωB97M-V_eV": {"adiabatic ionisation energy": 7.72, "adiabatic electron affinity": 1.86}}, {"species": "CO", "name": "carbon monoxide", "spins": {"CO": "singlet", "CO⁺": "doublet"}, "in_ωB97M-V_eV": {"adiabatic ionisation energy": 14.21}, "notes": ["No form of CO⁻ was found that holds its electron and lies less than 1 eV above CO, in ωB97X-D3(BJ) and without zero-point energy."]}], "thresholds": [{"bond dissociation energy at 0 K": "FeBr(CO)3 → FeBr(CO)2 + CO", "eV": {"ωB97M-V": 0.54, "PBE0-D3(BJ)": 0.81, "r²SCAN-D4": 1.33, "B2GP-PLYP-D3(BJ)": 1.48, "CCSD(T)": 1.03}, "agreement": "They agree on its sign, and span 0.94 eV (174% of ωB97M-V's).", "of_which_eV": {"zero-point": -0.15, "spin–orbit": 0.0}}, {"dissociative ionisation": "e⁻ + FeBr(CO)3 → FeBr(CO)2⁺ + CO + 2 e⁻", "eV": {"ωB97M-V": 8.26, "PBE0-D3(BJ)": 8.67, "r²SCAN-D4": 9.54, "B2GP-PLYP-D3(BJ)": 9.23, "CCSD(T)": 8.74}, "agreement": "They agree on its sign, and span 1.28 eV (15% of ωB97M-V's).", "of_which_eV": {"zero-point": -0.15, "spin–orbit": 0.0}, "dissociation_energy_of_FeBr(CO)3⁺_into_these_in_ωB97M-V_eV": 0.8}, {"dissociative ionisation": "e⁻ + FeBr(CO)3 → FeBr(CO)2 + CO⁺ + 2 e⁻", "eV": {"ωB97M-V": 14.75, "PBE0-D3(BJ)": 14.78, "r²SCAN-D4": 15.17, "B2GP-PLYP-D3(BJ)": 15.5, "CCSD(T)": 15.03}, "agreement": "They agree on its sign, and span 0.75 eV (5% of ωB97M-V's).", "of_which_eV": {"zero-point": -0.15, "spin–orbit": 0.0}, "dissociation_energy_of_FeBr(CO)3⁺_into_these_in_ωB97M-V_eV": 7.3}, {"dissociative attachment": "e⁻ + FeBr(CO)3 → FeBr(CO)2⁻ + CO", "eV": {"ωB97M-V": -1.32, "PBE0-D3(BJ)": -1.29, "r²SCAN-D4": -1.24, "B2GP-PLYP-D3(BJ)": -0.48, "CCSD(T)": -1.24}, "agreement": "They agree on its sign, and span 0.84 eV (64% of ωB97M-V's).", "of_which_eV": {"zero-point": -0.14, "spin–orbit": 0.0}, "dissociation_energy_of_FeBr(CO)3⁻_into_these_in_ωB97M-V_eV": 1.21}, {"ion pair": "e⁻ + FeBr(CO)3 → FeBr(CO)2⁻ + CO⁺ + e⁻", "eV": {"ωB97M-V": 12.9, "PBE0-D3(BJ)": 12.69, "r²SCAN-D4": 12.59, "B2GP-PLYP-D3(BJ)": 13.55, "CCSD(T)": 12.76}, "agreement": "They agree on its sign, and span 0.96 eV (7% of ωB97M-V's).", "of_which_eV": {"zero-point": -0.14, "spin–orbit": 0.0}}]}], "notes": ["In ωB97M-V the lowest dissociative ionisation here is e⁻ + FeBr(CO)3 → FeBr(CO)2⁺ + CO + 2 e⁻, at 8.26 eV. It's the lowest in the other methods too.", "In ωB97M-V the lowest dissociative attachment here is e⁻ + FeBr(CO)3 → FeBr(CO)2⁻ + CO, at -1.32 eV. It's the lowest in the other methods too."]}, "structures": [{"species": "FeBr(CO)3", "spin": "doublet", "⟨S²⟩_in_ωB97M-V": 0.78, "spins_relaxed": ["doublet", "quartet"], "electronic_energies_of_other_low_spins_over_this_one_eV": {"quartet": {"ωB97M-V": -0.05, "PBE0-D3(BJ)": 0.06, "r²SCAN-D4": 0.33, "B2GP-PLYP-D3(BJ)": 0.47}}, "starts_relaxed": {"by the learned potential": 34, "by DFT": 11}, "in_ωB97X-D3(BJ)": {"parts": [{"part": "Fe", "count": 1, "Hirshfeld_charge_e": 0.09, "Hirshfeld_spin": 1.11}, {"part": "Br", "count": 1, "distances_Å": {"Fe–Br": 2.362}, "Hirshfeld_charge_e": -0.25, "Hirshfeld_spin": -0.01}, {"part": "CO", "count": 2, "distances_Å": {"Fe–C": 1.866}, "Hirshfeld_charge_e": 0.08, "Hirshfeld_spin": -0.02}, {"part": "CO", "count": 1, "distances_Å": {"Fe–C": 1.793}, "Hirshfeld_charge_e": 0.0, "Hirshfeld_spin": -0.06}], "angles_degrees": {"Br–Fe–C": [86, 180], "C–Fe–C": [94, 173]}, "zero_point_energy_eV": 0.711, "harmonic_wavenumbers_cm⁻¹": "46 89 90 94 101 258 336 380 402 425 436 491 537 608 618 2138 2184 2239", "atoms_Å": "Fe 0.000 0.000 0.000; Br -1.002 0.442 -2.092; C 1.242 -1.019 -0.949; O 1.977 -1.629 -1.551; C -1.343 1.066 0.737; O -2.166 1.715 1.155; C 0.763 -0.336 1.587; O 1.247 -0.549 2.595"}}, {"species": "FeBr(CO)3⁺", "spin": "quintet", "⟨S²⟩_in_ωB97M-V": 6.03, "spins_relaxed": ["singlet", "triplet", "quintet"], "electronic_energies_of_other_low_spins_over_this_one_eV": {"triplet": {"ωB97M-V": 0.43, "PBE0-D3(BJ)": 0.31, "r²SCAN-D4": 0.02, "B2GP-PLYP-D3(BJ)": 0.42}}, "starts_relaxed": {"by the learned potential": 25, "by DFT": 13}, "in_ωB97X-D3(BJ)": {"parts": [{"part": "Fe", "count": 1, "Hirshfeld_charge_e": 0.36, "Hirshfeld_spin": 3.51}, {"part": "Br", "count": 1, "distances_Å": {"Fe–Br": 2.245}, "Hirshfeld_charge_e": -0.09, "Hirshfeld_spin": 0.32}, {"part": "CO", "count": 1, "distances_Å": {"Fe–C": 2.158}, "Hirshfeld_charge_e": 0.22, "Hirshfeld_spin": 0.05}, {"part": "CO", "count": 2, "distances_Å": {"Fe–C": 2.16}, "Hirshfeld_charge_e": 0.25, "Hirshfeld_spin": 0.06}], "angles_degrees": {"Br–Fe–C": [102, 111], "C–Fe–C": [101, 126]}, "zero_point_energy_eV": 0.621, "harmonic_wavenumbers_cm⁻¹": "37 42 53 58 62 214 240 246 257 271 273 281 302 318 366 2325 2332 2342", "atoms_Å": "Fe 0.000 0.000 0.000; Br -0.585 -1.662 1.392; C 0.679 -1.076 -1.743; O 1.001 -1.739 -2.581; C -1.736 1.005 -0.801; O -2.705 1.428 -1.153; C 1.835 0.946 0.636; O 2.788 1.337 1.059"}}, {"species": "FeBr(CO)3⁻", "spin": "triplet", "⟨S²⟩_in_ωB97M-V": 2.13, "spins_relaxed": ["singlet", "triplet"], "starts_relaxed": {"by the learned potential": 36, "by DFT": 14}, "in_ωB97X-D3(BJ)": {"parts": [{"part": "Fe", "count": 1, "Hirshfeld_charge_e": -0.08, "Hirshfeld_spin": 1.99}, {"part": "Br", "count": 1, "distances_Å": {"Fe–Br": 2.396}, "Hirshfeld_charge_e": -0.44, "Hirshfeld_spin": 0.12}, {"part": "CO", "count": 3, "distances_Å": {"Fe–C": 1.825}, "Hirshfeld_charge_e": -0.16, "Hirshfeld_spin": -0.04}], "angles_degrees": {"Br–Fe–C": [119], "C–Fe–C": [98, 99]}, "zero_point_energy_eV": 0.663, "harmonic_wavenumbers_cm⁻¹": "50 50 70 73 74 220 318 371 372 442 470 471 546 547 557 1985 1986 2090", "atoms_Å": "Fe 0.000 0.000 0.000; Br 0.005 -2.108 1.140; C -0.985 1.377 0.682; O -1.595 2.272 1.076; C 1.580 0.885 -0.230; O 2.556 1.475 -0.398; C -0.602 0.069 -1.723; O -0.974 0.158 -2.809"}}], "notes_on_the_results": {"doubts": ["ωB97M-V is 0.58 eV from CCSD(T) for e⁻ + FeBr(CO)3 → Fe(CO)3⁺ + Br + 2 e⁻ (and over 0.35 eV for the adiabatic ionisation energy and 3 more thresholds), so the main value is unsure.", "CCSD(T) is unsure, since its triples move it by 1.22 eV for e⁻ + FeBr(CO)3 → FeBr(CO)2⁺ + CO + 2 e⁻ (and over 0.6 eV for the adiabatic ionisation energy and 4 more thresholds).", "The double hybrid lies 0.76 eV outside the other functionals' range for e⁻ + FeBr(CO)3 → FeBr(CO)2⁻ + CO (and over 0.6 eV for 1 more threshold). Either side may be wrong, as where one determinant describes a species badly.", "The methods disagree on the spin of FeBr(CO)3: the quartet is lower in ωB97M-V, by up to 0.05 eV. The relaxed FeBr(CO)3 is taken as the doublet in every method.", "In the reference determinant of CCSD(T), FeBr(CO)3⁻ is a mixture of spins (⟨S²⟩ is 2.61, against 2.00 for a pure triplet), which makes CCSD(T) and B2GP-PLYP-D3(BJ) less sure.", "In the reference determinant of CCSD(T), Fe(CO)3 is a mixture of spins (⟨S²⟩ is 2.20, against 2.00 for a pure triplet), which makes CCSD(T) and B2GP-PLYP-D3(BJ) less sure.", "The methods disagree on the spin of Fe(CO)3⁻: the quartet is lower in B2GP-PLYP-D3(BJ), by up to 0.21 eV. The relaxed Fe(CO)3⁻ is taken as the doublet in every method.", "In the reference determinant of CCSD(T), Fe(CO)3⁻ is a mixture of spins (⟨S²⟩ is 1.29, against 0.75 for a pure doublet), which makes CCSD(T) and B2GP-PLYP-D3(BJ) less sure.", "The methods disagree on the spin of FeBr(CO)2: the doublet is lower in r²SCAN-D4 and B2GP-PLYP-D3(BJ), by up to 0.14 eV. The relaxed FeBr(CO)2 is taken as the quartet in every method.", "In the reference determinant of B2GP-PLYP-D3(BJ), FeBr(CO)2 is a mixture of spins (⟨S²⟩ is 4.08, against 3.75 for a pure quartet), which makes B2GP-PLYP-D3(BJ) less sure.", "In ωB97M-V, FeBr(CO)2⁻ is a mixture of spins (⟨S²⟩ is 2.44, against 2.00 for a pure triplet), and no energy is corrected for that.", "In ωB97M-V, FeBr(CO)3⁻ at the neutral's structure is a mixture of spins (⟨S²⟩ is 0.42, against 0.00 for a pure singlet), and no energy is corrected for that."]}, "run_times": ["search over shapes, conformers and spins, with the learned potential OrbMol-v2, 2 runs (6 to 8 atoms): 26 to 31 s each on 4 vCPUs (AMD EPYC).", "ωB97X-D3(BJ) relaxations of a neutral species, with its vibrations, and its single points in four functionals and with spin–orbit coupling, and its ions at that structure, its Hartree–Fock orbitals and its dipole in small fields, in PySCF, 2 runs (7 to 8 atoms): 1,096 to 4,446 s each on 8 vCPUs (AMD EPYC).", "CCSD(T) in a quadruple-zeta basis, in PySCF, 6 runs (8 atoms): 3,775 to 10,473 s each on 32 vCPUs (AMD EPYC, Intel Xeon).", "search over the ions' shapes, conformers and spins, with the learned potential OrbMol-v2, 3 runs (6 to 8 atoms): 37 to 39 s each on 4 vCPUs (AMD EPYC).", "ωB97X-D3(BJ) relaxations of a cation, with its vibrations, and its single points in four functionals and with spin–orbit coupling, in PySCF, 2 runs (7 to 8 atoms): 1,305 to 4,535 s each on 8 vCPUs (AMD EPYC).", "ωB97X-D3(BJ) relaxations of an anion, with its vibrations, and its single points in four functionals and with spin–orbit coupling, in PySCF, 2 runs (7 to 8 atoms): 3,032 to 3,249 s each on 8 vCPUs (AMD EPYC).", "CCSD(T) in a quadruple-zeta basis, in PySCF, 12 runs (6 to 7 atoms): 1,658 to 4,095 s each on 16 vCPUs (AMD EPYC, Intel Xeon).", "ωB97X-D3(BJ) relaxations of a neutral species, with its vibrations, and its single points in four functionals and with spin–orbit coupling, and its ions at that structure, its Hartree–Fock orbitals and its dipole in small fields, in PySCF, 3 runs (1 to 6 atoms): 18 to 3,037 s each on 4 vCPUs (AMD EPYC).", "CCSD(T) in a quadruple-zeta basis, in PySCF, 5 runs (1 to 2 atoms): 7 to 16 s each on 4 vCPUs (AMD EPYC).", "ωB97X-D3(BJ) relaxations of a cation, with its vibrations, and its single points in four functionals and with spin–orbit coupling, in PySCF, 3 runs (1 to 6 atoms): 17 to 1,620 s each on 4 vCPUs (AMD EPYC).", "ωB97X-D3(BJ) relaxations of an anion, with its vibrations, and its single points in four functionals and with spin–orbit coupling, in PySCF, 2 runs (1 to 6 atoms): 22 to 2,853 s each on 4 vCPUs (AMD EPYC).", "ωB97X-D3(BJ) relaxations of an anion, in PySCF (2 atoms): 14 s on 4 vCPUs (AMD EPYC).", "a repeat of two charges' ωB97M-V single points, for the orbital between them, in PySCF (8 atoms): 370 s on 8 vCPUs (AMD EPYC)."]}